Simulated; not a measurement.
{"step": "AlCl3* → AlCl2* + Cl*", "covered_by": "PF3*, 3 in the cell, or 3.2 a nm²", "face": "NiAl(110)", "about": "Part of a network of reactions for the thermal atomic layer deposition of NiAl on itself. The slab was cut from the crystal at rev-vdW-DF2's lattice (a = 2.881 Å), and is 6.2 Å thick, with its lowest 50% of atoms held and Al and Ni outermost. In rev-vdW-DF2 it had the lowest surface energy of 8 endings of 5 low-index faces that aren't polar, each in its smallest cell, at chemical potentials midway between those of the film's equilibria with its two neighbouring solids. In rev-vdW-DF2's tests of this slab with Cl, CO and an adatom, a finer k-mesh than the energies' moved an energy of adsorption by up to 0.02 eV (1.2%), a wider cell (where the site was the same) by 0.01 eV (1.1%), and more held layers by 0.04 eV (2.9%), where the percentages are of those energies' mean size.", "method": "Plane-wave PAW DFT in our DFT code. rev-vdW-DF2 made the structures and vibrations, from starts that learned potentials proposed, and r²SCAN+rVV10, optB88-vdW and RPBE are single points on those structures. optB88-vdW is close kin to rev-vdW-DF2, so their agreement shows little. RPBE has no dispersion, so it binds large fragments too weakly, to the slab and to each other. A star marks what is adsorbed. Energies are electronic, with no zero-point energy unless they say so. PET-MAD ran with D3 dispersion. The slab is Al32Ni32, with its lowest 32 atoms held, in a cell of 0.94 nm² by 22.5 Å, with a dipole correction. Its k-mesh is 2×2 shifted for structures and 3×3 for energies, which are extrapolated from a Gaussian smearing of 0.2 eV. Each energy had a search for lower electronic states. rev-vdW-DF2's also tested for a magnet, and the other methods have spin only where it found one. In a bond or a structure the slab's atoms are marked (s) and the layer's (l), and z is from the slab's highest atom under the layer alone. Atoms count as bonded within 1.22 times the sum of their covalent radii plus 0.1 Å, and hollows of different stacking aren't told apart. Wavenumbers are with the slab held still, so by the reduced mass the stretch of a bond to one of its atoms is too low, by up to about half where that atom is much the lighter. The layer is held still too, so the stretch of a heavy atom's bond to one of its light atoms can be several times too low. The layer's copies are spectators, and whatever the equation names is added to them. Every structure has that same count, which stay whole on the slab but are arranged anew, and its energy is taken against the layer alone, as its own search arranged it, which needn't be the lowest way. What is added can squeeze the spectators into the rest of a small cell, which can cost more than on a wide face at this coverage. Only a metal atom that is added, bare or in a complex, may bond to spectators, and not if one of its ligands is their like. Any other bond to one counts as another species, and so as another step. Whether such a layer would form, or last at a process's temperature, isn't tested here. Each reactant and product is at its lowest found, in a cell of its own with the whole layer. But AlCl3* was sought by landing the free molecule, so a lower form may lie behind a barrier. A path may pass through such a form, and the values still count from the given one.", "the_layer_alone_in_rev-vdW-DF2": {"copies_by_their_bonds": {"P to 1 Ni": 3}}, "search": "The learned potential PET-MAD began 18 scans and 40 guesses with the bonds half made, tried tops in 64 further arrangements of the spectators, and refined the lowest. DFT tried 3 of its lowest paths, and a lower one may exist. Moves between sites, of the spectators too, are taken to be faster than the step.", "known_errors": ["Against 15 barriers of small molecules on Ru, Rh, Ir and NiAl, derived from measurements (three are those of functionals that match molecular beams, one of them RPBE), the mean absolute error was 0.41 eV (46% of the mean size) in rev-vdW-DF2, 0.50 (55%) in r²SCAN+rVV10, 0.35 (39%) in optB88-vdW and 0.16 (18%) in RPBE. On average rev-vdW-DF2 put the 7 from the gas 0.56 eV (77%) too low, the 5 splittings on the surface 0.29 eV (31%) too low and the 3 recombinations 0.28 eV (22%) too high. In rev-vdW-DF2, 29 differences between them of over 0.2 eV (0.87 on average) were 58% off, and 86% had the right sign. So rev-vdW-DF2 missed our pass mark (0.2 eV and 25%, with differences under 50% off and 85% right in sign). RPBE met it. Trends between faces are barely tested. No measured case had a halogen, a precursor or a large ligand, or was on Mo or a silicide.", "In all 26 whole reactions that were checked against tabulated enthalpies (of metal halides, carbonyls and RuO₄), all four methods put the way from the gaseous precursor to the film too far uphill, by a mean 1.6 to 1.9 eV a molecule (47% to 57% of the mean size). Their spread doesn't show this error, and how it's shared among the steps is unknown.", "That check is of clean faces. Among spectators only two values were checked, water's binding among O on Ru and CO's barrier to burning among O on Rh (with 0.44 of a layer, against the measured 0.5), and the mean absolute error was 0.18 eV (20% of the mean size) in rev-vdW-DF2, 0.33 (37%) in r²SCAN+rVV10, 0.18 (21%) in optB88-vdW and 0.27 (30%) in RPBE. These are too few for a pass.", "A lower arrangement may exist. A fragment that is no step's reactant has seldom had such a start.", "Of 161 random states and tops on covered faces, a search twice as long from another seed found one lower by over 0.1 eV for 29 (18%), by 1.12 eV at most, and only a higher one for 25. It found one for 1 of the 2 that had none.", "In 14 random cases with no spin in the narrower cells, VASP's r²SCAN+rVV10 gave the saddles' heights over their two ends within 0.008 eV of this program's on average (1.0% of their mean size), and 0.04 eV at worst."], "outcome": "The top is a saddle that was converged on DFT's forces, with a negative curvature along its mode. DFT relaxations from its two sides gave the structures before and after it. Those could stop at 0.05 eV/Å, so either may be a shelf and no true minimum.", "top_above_the_reactants_eV": {"covered": {"rev-vdW-DF2": 0.29, "r²SCAN+rVV10": 0.32, "optB88-vdW": 0.31, "RPBE": 0.23, "range": "0.09 eV, 31% of their mean size (0.03 eV without RPBE)"}, "clean": {"rev-vdW-DF2": 0.35, "r²SCAN+rVV10": 0.31, "optB88-vdW": 0.4, "RPBE": 0.47}}, "top_above_the_free_molecule_eV": {"covered": {"rev-vdW-DF2": -1.04, "r²SCAN+rVV10": -1.32, "optB88-vdW": -1.1, "RPBE": 0.59, "range": "1.91 eV, 189% of their mean size (0.28 eV without RPBE)", "signs": "differ, but only by RPBE's"}, "clean": {"rev-vdW-DF2": -1.34, "r²SCAN+rVV10": -1.52, "optB88-vdW": -1.33, "RPBE": -0.32}}, "rise_of_the_top_from_the_clean_face_eV": {"rev-vdW-DF2": 0.3, "r²SCAN+rVV10": 0.19, "optB88-vdW": 0.23, "RPBE": 0.91, "range": "0.72 eV, 177% of their mean size (0.11 eV without RPBE)", "signs": "agree"}, "entrance": "PET-MAD pressed the molecule through the layer onto the slab and lifted it off in several ways, and DFT relaxed only the highest point of the lowest one or two, with the height of its centre held and springs that keep its bonds from stretching far, which can raise it. A point whose layer then moved by over 0.8 Å is passed over, so the easiest way in may be lower. It lay 4.7 Å from the slab, and at -0.36 eV against the free molecule in rev-vdW-DF2. So no clear barrier over the gas was seen, but the potential may hide one further in. The layer moved by up to 0.3 Å in that relaxation, so a point further in may lie higher.", "rates": {"about": "By transition-state theory, at kT/h over the highest in free energy of the top and the two sides, with no tunnelling, diffusion or count of equivalent paths. Where two fragments meet, a constant is per site, and is to be multiplied by both coverages. The adsorbate's atoms vibrate harmonically on a rigid slab, with imaginary modes and those under 50 cm⁻¹ raised to that, which understates the entropy of what is loosely bound. They leave out the layer's own vibrations and the entropy of its arrangements. The products apart have no energy here, so no rise to them is counted.", "°C": [200, 300, 400], "forward": {"rev-vdW-DF2_zero_point_change_to_the_top_eV": -0.02, "rev-vdW-DF2_prefactor_over_the_top_at_300_°C_per_s": "1.1e+13", "log10_rate_constant_per_s": {"rev-vdW-DF2": [10.1, 10.6, 11.0], "r²SCAN+rVV10": [9.8, 10.4, 10.8], "optB88-vdW": [9.9, 10.5, 10.9], "RPBE": [10.7, 11.1, 11.4], "range": [0.9, 0.7, 0.6], "range_without_RPBE": [0.3, 0.2, 0.2]}}, "from_the_gas": {"about": "Of an ideal gas that is trapped at every collision, and then either leaves or takes this step, on 15 sites a nm². It assumes a free way to where the path begins, which may be a ready hole in the layer, so the real chance may be orders of magnitude lower.", "collisions_per_site_and_s_at_10_Pa": [7000.0, 6400.0, 5900.0], "log10_chance_per_collision_if_the_way_in_is_free": {"rev-vdW-DF2": [0.0, 0.0, 0.0], "r²SCAN+rVV10": [0.0, 0.0, 0.0], "optB88-vdW": [0.0, 0.0, 0.0], "RPBE": [-11.1, -9.8, -8.9], "range": [11.1, 9.8, 8.9], "range_without_RPBE": [0.0, 0.0, 0.0]}}}, "in_rev-vdW-DF2": {"apart": {"AlCl3*": "Al to 2 Al and 1 Ni; Cl to 1 Al (×2)"}, "along_the_path": {"before": {"eV_against_the_top_on_the_structures_mesh": -0.26, "parting_Al1–Cl4_Å": 2.13, "bonded": "Al to 1 Ni; Cl to 1 Al (×2)"}, "top": {"eV_against_the_top_on_the_structures_mesh": 0.0, "parting_Al1–Cl4_Å": 3.05, "bonded": "Al to 2 Al and 2 Ni; Cl to 1 Al and 1 Ni"}, "after": {"eV_against_the_top_on_the_structures_mesh": -0.09, "parting_Al1–Cl4_Å": 3.58, "bonded": "Al to 2 Al and 2 Ni; Cl to 1 Al; Cl to 1 Al and 1 Ni"}}, "at_the_top": {"bonds_to_the_slab_Å": {"Al1–Ni(s)": [2.32, 2.93], "Al1–Al(s)": [2.9, 3.02], "Cl4–Al(s)": [2.38], "Cl4–Ni(s)": [2.4]}, "own_bonds_Å": {"Al1–Cl2": 2.13, "Al1–Cl3": 2.13}, "bader_charge_e": -0.24, "bader_charges_e": {"Al1": 2.01, "Cl2": -0.77, "Cl3": -0.78, "Cl4": -0.69}, "work_function_eV": {"the_layer_alone": 5.2, "with_it": 5.53}, "wavenumbers_cm-1": "60i 38 75 90 101 109 121 147 214 223 471 517", "to_the_nearest_spectators_Å": ["Cl4–P(l) 3.42", "Cl3–P(l) 3.44", "Cl4–P(l) 3.78"], "structure_Å": "Al1 0.00 0.00 1.86; Cl2 1.50 -0.78 3.15; Cl3 -1.71 0.53 3.01; Cl4 0.91 2.91 1.86; Al(s) -2.19 0.77 -0.08; Al(s) 1.24 -1.66 -0.16; Ni(s) 0.29 0.58 -0.37; Ni(s) -1.27 -1.56 -0.27; Al(s) -0.46 3.00 -0.08; Ni(s) 2.07 3.11 -0.23; P(l) -1.66 5.16 2.05; P(l) -5.00 0.97 2.09; P(l) 3.56 5.59 2.11"}}, "notes": ["In RPBE the reactant lies above the free molecule at this structure, so barriers and rates from that state mean little there."], "run_times": ["a search for a fragment's layers with the learned potential PET-MAD (96 atoms): 1,125 s on 16 vCPUs (AMD EPYC).", "anneals by molecular dynamics, and relaxations with a learned potential, and not DFT (76 atoms): 105 s on one shared H100.", "relaxations with a learned potential, and not DFT (76 atoms): 1 s on one shared H100.", "rev-vdW-DF2 relaxation of a slab in our DFT code, 5 runs (76 atoms): 41 to 95 s each on 16 vCPUs (AMD EPYC, Intel Xeon).", "rev-vdW-DF2 single point on a slab in our DFT code, with a search for lower electronic states, 3 runs (76 to 80 atoms): 24 to 430 s each on 16 vCPUs (AMD EPYC, Intel Xeon).", "a search for a fragment's poses with the learned potential PET-MAD (68 atoms): 430 s on 16 vCPUs (AMD EPYC).", "a search for a step's saddles with the learned potential PET-MAD, 2 runs (68 to 80 atoms): 495 to 1,076 s each on 16 vCPUs (AMD EPYC).", "a search for a fragment's poses among spectators with the learned potential PET-MAD (80 atoms): 498 s on 16 vCPUs (AMD EPYC).", "rev-vdW-DF2 search for a saddle and its ends in our DFT code, with the learned potential PET-MAD choosing the steps (80 atoms): 789 s on 16 vCPUs (Intel Xeon).", "r²SCAN+rVV10 single point on a slab in our DFT code, with a search for lower electronic states, 2 runs (76 to 80 atoms): 70 to 378 s each on 16 vCPUs (AMD EPYC, Intel Xeon).", "optB88-vdW single point on a slab in our DFT code, with a search for lower electronic states, 2 runs (76 to 80 atoms): 23 to 47 s each on 16 vCPUs (AMD EPYC).", "RPBE single point on a slab in our DFT code, with a search for lower electronic states, 2 runs (76 to 80 atoms): 19 to 23 s each on 16 vCPUs (AMD EPYC).", "rev-vdW-DF2 force constants of an adsorbate by finite differences in our DFT code (80 atoms): 617 s on 16 vCPUs (Intel Xeon)."]}